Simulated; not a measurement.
{"formula": "K2NbBr2Cl4", "space_group": "C2/m", "property": "electric field gradients and quadrupole couplings", "method": {"name": "r²SCAN+rVV10", "program": "dft", "known_error": "In our tests on 74 crystals, none a known magnet or with a U, 83 quadrupole couplings lay typically 10% from the measured ones, but small ones can be far off, and in four salts with nearly degenerate d orbitals Fe's Mössbauer splittings were mostly 1.6 to 3 times too large."}, "notes": ["The gradients are for atoms at rest. Vzz is the tensor's principal value of largest size. A coupling is the size of eQVzz/h, for the isotope's tabulated quadrupole moment Q (Stone, IAEA, INDC(NDS)-0833, 2021).", "The gradients are those of the magnetic state, whose order, uneven filling of the orbitals or slight distortion can give a site a gradient or an asymmetry that the structure's symmetry forbids. Where it makes a site's atoms differ, the largest is given. An NQR line leaves out the hyperfine field of that order, which would split it.", "The remaining notes are on the crystal's structure and ground state.", "Without a U, the gap in r²SCAN+rVV10 of a compound with moments on an open d shell can be several times too narrow.", "r²SCAN+rVV10 can choose the wrong magnetic order, or give one to a crystal that really has none."], "caution": "The crystal's structure or ground state is in some doubt; see the notes after the results.", "structure": {"cell": {"a": 12.545, "b": 6.897, "c": 7.064, "beta": 124.23}, "sites": [["K", "4i", 0.2487, 0, 0.7729], ["Nb", "2a", 0, 0, 0], ["Br", "4i", 0.2477, 0, 0.3032], ["Cl", "8j", 0.0268, 0.2437, 0.7857]], "relaxed_in": "r²SCAN+rVV10", "starting_structure": "a calculated one from the Alexandria database"}, "values": {"sites": {"K": {"Vzz_1e21_V_per_m2": 0.45, "asymmetry": 0.43, "isotope": "39K", "quadrupole_coupling_size_MHz": 0.657, "highest_NQR_line_MHz": 0.338}, "Nb": {"Vzz_1e21_V_per_m2": 11.6, "asymmetry": 0.52, "isotope": "93Nb", "quadrupole_coupling_size_MHz": 89.5, "highest_NQR_line_MHz": 14.6}, "Br": {"Vzz_1e21_V_per_m2": 16.3, "asymmetry": 0.45, "isotope": "79Br", "quadrupole_coupling_size_MHz": 122, "highest_NQR_line_MHz": 62.8}, "Cl": {"Vzz_1e21_V_per_m2": 6.31, "asymmetry": 0.31, "Vzz_axis": "towards a neighbouring Nb", "isotope": "35Cl", "quadrupole_coupling_size_MHz": 12.5, "highest_NQR_line_MHz": 6.33}}}, "ground_state": {"method": "r²SCAN+rVV10", "program": "dft", "energy_above_hull_meV_per_atom": 3, "magnetic_order": "ferromagnetic", "kind_of_order_is_decided_in_this_method": false}, "notes_on_the_results": {"notes": ["By Löwdin's projections, Cl's p orbital along the axis of Vzz holds 1.73 electrons, and the two across it 1.87 each on average. These counts move charge from anions to cations, so they compare only between sites with like neighbours, and to about 0.03 electron. In our tests an imbalance of under 0.2 electron followed the gradient poorly.", "The remaining notes are on the crystal's structure and ground state.", "The magnetic order is undecided, since the lowest states are too close to rank with confidence.", "The gap depends on the order: in r²SCAN+rVV10 and on the same k-points, another state, with opposed spins and no net moment, has a gap that is 0.29 eV wider."]}, "run_times": {"this_property": ["r²SCAN+rVV10 single point with electric field gradients (9 atoms, 144 k-points, spin-polarised): 27 s on 16 vCPUs (Intel Xeon).", "r²SCAN+rVV10 single point (9 atoms, 144 k-points, spin-polarised): 35 s on 16 vCPUs (Intel Xeon).", "Together these used 17 vCPU-minutes."]}}